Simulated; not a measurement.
{"formula": "CaAgAs", "space_group": "P4/nmm", "property": "spin–orbit splittings at the band edges", "method": {"name": "r²SCAN with spin–orbit coupling", "program": "dft", "known_error": "In our tests on 11 semiconductors with no atom heavier than tellurium, r²SCAN's split-off energies were typically 5% under the measured ones (in Carrier and Wei, arXiv:cond-mat/0403409), while its gaps are usually too narrow, and its spin splittings have had only one test against measurement (Sakano et al., arXiv:1205.3005)."}, "notes": ["The bands, and so the gap, were made self-consistent with spin–orbit coupling, with no atom moved.", "The crystal has an inversion, which with time reversal keeps every level twofold, so no band's spins are split."], "caution": "Some of these results are doubtful; see the notes after them.", "values": {"r²SCAN_gap_without_the_coupling_eV": 0.16, "r²SCAN_gap_with_the_coupling_eV": 0.1, "valence_top_at": "Γ", "conduction_bottom_at": "Γ", "valence_spin_splitting_meV": 0, "valence_spin_splitting_coefficient_α_eV_Å": 0, "conduction_spin_splitting_meV": 0, "conduction_spin_splitting_coefficient_α_eV_Å": 0}, "structure": {"origin_choice": 2, "cell": {"a": 4.26, "c": 7.242}, "sites": [["Ca", "2c", 0.25, 0.25, 0.3286], ["Ag", "2a", 0.75, 0.25, 0], ["As", "2c", 0.25, 0.25, 0.7445]], "relaxed_in": "r²SCAN", "starting_structure": "a calculated one from the Alexandria database"}, "ground_state": {"method": "r²SCAN", "program": "dft", "energy_above_hull_meV_per_atom": 51, "magnetic_order": "none"}, "notes_on_the_results": {"notes": ["In so narrow a gap the coupling may have inverted the bands, which this calculation doesn't check.", "Without the coupling, neither edge is a threefold level that lies clear of the other bands, so no split-off energy is given.", "The remaining notes are on the crystal's structure and ground state.", "The crystal lies 51 meV per atom above another structure of this formula, a measured one (COD 7209305) in space group P-62m.", "In r²SCAN, a gap as narrow as this crystal's is often half the real one, or less."]}, "run_times": {"this_property": ["r²SCAN+SOC single point with band energies (6 atoms, 128 k-points, with a search for the band edges over many further k-points): 6 s on 16 vCPUs (AMD EPYC)."]}}